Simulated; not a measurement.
{"formula": "TiW4Cr", "space_group": "C2/m", "property": "optical response and colour of a metal", "method": {"name": "r²SCAN", "program": "dft", "known_error": "In our tests on 21 metals, its reflectance near 633 nm missed the measured one by 4 percentage points in the median, but by 19 to 28 in copper, TiN and AuAl₂, and in an earlier test by 38 in VN."}, "notes": ["The spectrum is that of independent particles, without local fields or spin–orbit coupling. The free electrons' damping isn't calculated, but taken as 0.1 eV. The transitions between bands are smeared by 0.1 eV, and their lifetimes, which would smooth peaks and dips, are left out.", "A reflectance is a flat surface's at normal incidence, and the colour is that of its mirror reflection in daylight. They and ε are means over polarisations. The film is free-standing and has that mean ε, and the sunlight is AM1.5G. The sphere is far smaller than the wavelength, and a value for a range is a mean over photon energy.", "The lowest plasmon is taken as the first energy at which ε₁ rises through zero with an ε₂ under 2, or under 5 if that zero is sharp. The strongest peak of energy loss can lie far higher. Over 8 eV ε₁ often grazes zero, so the plasmon can be many eV wide, and another zero could have counted. Its energy hasn't been tested against measurement.", "The remaining notes are on the crystal's structure and ground state.", "r²SCAN puts the magnetic metals Cr, Fe and Co too low in energy beside many of their compounds, so one that has been made can seem unstable, most of all where that element is among its competing phases."], "structure": {"cell": {"a": 9.368, "b": 4.399, "c": 5.393, "beta": 125.03}, "sites": [["Ti", "2a", 0, 0, 0], ["W", "4i", 0.3278, 0, 0.6615], ["W", "4i", 0.3387, 0, 0.1707], ["Cr", "2c", 0, 0, 0.5]], "relaxed_in": "r²SCAN", "starting_structure": "a calculated one from the Alexandria database"}, "values": {"unscreened_plasma_energy_of_free_electrons_eV": 5.28, "least_unscreened_plasma_energy_over_polarisations_eV": 5.09, "polarisation_of_plasmon_and_onset": "none, as they are those of the mean ε", "lowest_plasmon_eV": 16.06, "interband_onset_eV": null, "reflectance_percent": {"450 nm": 55, "550 nm": 57, "633 nm": 57, "650 nm": 58}, "permittivity_at_633_nm": {"ε1": 1.1, "ε2": 26}, "interband_ε2": {"0.5 eV": 71, "0.75 eV": 51, "1 eV": 54, "1.25 eV": 40, "1.5 eV": 32, "2 eV": 26, "3 eV": 21, "5 eV": 21}, "colour_CIELAB": {"L*": 80, "a*": 0, "b*": 1, "C*": 1}, "sunlight_absorbed_by_an_opaque_piece_percent": 37, "daylight_through_a_10_nm_film_percent": 16, "width_of_hyperbolic_range_eV": 0.0, "absorption_of_a_small_sphere_in_water_um2_per_um3": {"400 to 700 nm": 11, "700 to 1350 nm": 3.9}, "mean_interband_ε2_from_800_to_2500_nm": 48}, "ground_state": {"method": "r²SCAN", "program": "dft", "energy_above_hull_meV_per_atom": 89, "magnetic_order": "none"}, "notes_on_the_results": {"notes": ["The free electrons' plasma energy is 5.28 eV (5.5 at 16° from c, 5.3 along b and 5.1 at 19° from a). The mean ε₁ first rises through zero at 1.83 eV, but with an ε₂ of 27 that is too damped to count as a plasmon. The lowest zero that is sharp, or has little loss, is the plasmon at 16.06 eV.", "Up to 8 eV, the mean ε₂ of the transitions between bands has a local peak of 21 at 5.2 eV. It is already over 1 at 0.3 eV, the lowest energy that is looked at, so no onset is given. A clear window, in which it stays under 1 just above the plasmon, is looked for only where the plasmon lies under 5 eV.", "The absorption of a small sphere of it in water has no strong, clear peak between 0.5 and 5 eV, but rises to 26 μm² per μm³ by 5 eV. The sphere's plasmon needs ε₁ near −3.5 and a small ε₂.", "From 2.44 eV to 3.61 eV, ε₁ is negative for one polarisation and positive for another, and that is the widest of several such stretches. But to count as hyperbolic it has to be larger in size than ε₂ in both, and no such range is 0.05 eV wide. Within that stretch it comes nearest at 3.52 eV, where ε is −0.80 + 17i at 13° from a and 0.87 + 17i at 22° from c."]}, "run_times": {"this_property": ["r²SCAN single point with independent-particle optics (6 atoms, 640 k-points, 320-point k-mesh for the optics, 101 bands, k·p interpolation between the k-points): 2.2 min on 4 vCPUs (AMD EPYC)."]}}